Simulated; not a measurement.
{"formula": "ZnGeP2", "space_group": "I-42d", "property": "relaxed structure and ground state", "method": {"name": "optB86b-vdW", "program": "VASP 6.6.1", "in_general": "The crystal is relaxed with density functional theory in VASP, a plane-wave PAW code, using optB86b-vdW, a nonlocal van der Waals functional, with spin. DFT starts from a learned potential's guess (PET-MAD or PET-OMat) where that lies near the starting structure, and from the starting structure too where the guess goes far. A few collinear magnetic orders are tried wherever a moment survives, and the relaxation keeps the starting symmetry unless such an order lowers it. All this is at 0 K, for perfectly ordered crystals, without zero-point energy, spin–orbit coupling or a Hubbard U. VASP gives the energies, forces and stresses, and our own optimiser moves the atoms and the cell, with the stress corrected for the finite cutoff."}, "values": {"volume_Å3_per_atom": 20.11, "density_g_per_cm3": 4.13, "formation_energy_eV_per_atom": -0.218, "band_gap_eV": 1.16, "least_direct_gap_eV": 1.26, "magnetic_order": "none"}, "structure": {"cell": {"a": 5.466, "c": 10.772}, "sites": [["Zn", "4a", 0, 0, 0], ["Ge", "4b", 0, 0, 0.5], ["P", "8d", 0.2527, 0.25, 0.125]], "relaxed_in": "optB86b-vdW", "starting_structure": "a measured one from the Crystallography Open Database", "before_relaxation": {"space_group": "I-42d", "cell": {"a": 5.46, "c": 10.76}, "sites": [["Zn", "4a", 0, 0, 0], ["Ge", "4b", 0, 0, 0.5], ["P", "8d", 0.264, 0.25, 0.125]]}}, "measured": ["Measured at an unlisted temperature: a = 5.460 Å and c = 10.760 Å (Pfister, Acta Crystallographica 11, 221, 1958; COD 2310649). The relaxed volume is 0.3% larger. In the measured cell, the relaxed fractional coordinates put every atom within 0.07 Å of its measured place."], "notes_on_the_results": {"notes": ["Relaxed ZnGeP₂: space group I-42d, 8 atoms in the primitive cell, 20.11 Å³ per atom, 4.13 g/cm³", "Neighbours: Zn has 4 P at 2.36 Å [ZnP₄ tetrahedron]. Ge has 4 P at 2.35 Å [GeP₄ tetrahedron]. P has 2 Ge at 2.35 Å and 2 Zn at 2.36 Å. The shortest Zn–Zn distance is 3.84 Å, Zn–Ge 3.84 Å and Ge–Ge 3.84 Å.", "Formation energy: −0.218 eV per atom, from hcp Zn (space group P6_3/mmc), Ge (space group Fd-3m) and black P (space group Cmce; measured enthalpies start from red P or else from white P, which lies higher).", "Magnetism: no moments survive from a start with parallel spins.", "Band gap (optB86b-vdW): 1.16 eV, indirect, from Γ to the zone-boundary point k = (0.5, 0.5, 0). The least direct gap is 1.26 eV, at Γ. Here k is in the reciprocal axes of the conventional cell."]}, "run_times": {"this_calculation": ["VASP, optB86b-vdW single point, 2 runs (8 atoms): 21 s (32 k-points, spin-polarised, light settings) and 37 s (147 k-points) on 16 vCPUs (AMD EPYC).", "The learned potential PET-OMat, finite-difference Hessian to precondition DFT's relaxation (8 atoms): 9 s on 4 vCPUs (AMD EPYC).", "VASP, optB86b-vdW relaxation (8 atoms, 32 k-points, 3 steps): 42 s on 16 vCPUs (AMD EPYC).", "VASP, optB86b-vdW single point with band energies (8 atoms, 75 k-points, bands at 87 k-points): 67 s on 16 vCPUs (AMD EPYC).", "Together these used 45 vCPU-minutes."]}}